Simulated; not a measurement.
{"material": "amorphous Si₆₆Zr₂₃Zn₁₁ oxide", "family": "silicate glasses and oxynitrides", "design": {"base": "Si", "second": "Zr", "second_percent": 23, "third": "Zn", "third_percent": 11, "fourth": null, "fourth_percent": 0, "nitrogen": 0}, "nominal_atomic_percent": {"O": 65.4, "Si": 22.84, "Zn": 3.81, "Zr": 7.96}, "method": "One cell of this glass, which learned potentials quenched from the melt and DFT then relaxed. One cell's values scatter about the glass's. Springs kept the hot anions from pairing. So fast a quench leaves more disorder than a real glass has, and the composition may really crystallise or unmix. VASP then calculated the cells in r²SCAN+rVV10 at one k-point, without spin. A cell counts as relaxed if no force is over 0.15 eV/Å. A learned potential proposes how the ions follow a strain or a field, and directions in which it slides are pinned. That can leave one cell's modulus a fifth too high. The moduli are Voigt's averages, an upper bound. Neighbours are counted within 1.32 times the cation's usual distance to its three nearest anions, and their means are over the cations. The mean bond length averages each kind of bond's median. The formation energy is from the elements' crystals and molecules, whose runs had their own cutoff and k-meshes, with no correction. The electrons' responses are plain r²SCAN's. The spectrum is of independent electrons on a finer mesh, with the empty bands raised by HSE06's shift. Tauc's line is fitted where α is 30,000 to 200,000 per cm, and no gap is given where it ends well below the cells' lowest transitions. The index is at 633 nm, from ε∞ in a finite field, with that spectrum's dispersion.", "check_against_measurements": {"summary": "Against measurements on dense films and bulk glasses of oxides and oxynitrides, this method's mean error, and its root-mean-square error in a change, were: density 1% low and 5% (45 cases); Young's modulus 18% low and 21% (29 cases); index 1% high and 3% (34 cases); dielectric constant κ 3% low and 37% (76 cases); Tauc gap 13% low and 23% (31 cases, and 1 with no value). Over amorphous materials of all sorts, they were 1% high and 2% for 50 bond lengths, and 1% high and 13% for 53 coordination numbers. No formation energy or thermal conductivity was compared.", "properties": {"density": {"bar": "met", "least_change_taken_as_resolved": "12%"}, "Young's modulus": {"bar": "missed, with an error in a change of 21% (23% among films), against a bar of 11% and 64% for predicting no change", "least_change_taken_as_resolved": "26%"}, "refractive index": {"bar": "missed, with an error in a change of 4.1% among films, against a bar of 3.5% and 19% for predicting no change", "least_change_taken_as_resolved": "7%"}, "dielectric constant κ": {"bar": "missed, with an error in a change of 37% (45% among films), against a bar of 15% and 90% for predicting no change", "least_change_taken_as_resolved": "57%"}, "Tauc gap": {"bar": "missed, with an error in a change of 23%, against a bar of 9% and 39% for predicting no change", "least_change_taken_as_resolved": "26%"}, "mean bond length": {"bar": "missed, with an error in a change of 2.7% among films, against a bar of 2% and 22% for predicting no change", "least_change_taken_as_resolved": "4%"}, "mean coordination number": {"bar": "missed, with an error in a change of 13% (15% among films), against a bar of 10% and 69% for predicting no change", "least_change_taken_as_resolved": "17%"}}}, "atoms_in_the_cell": {"O": 66, "Si": 23, "Zn": 4, "Zr": 8}, "density_g_per_cm3": 2.993, "youngs_modulus_gpa": 67.841, "mean_coordination": 4.429, "mean_bond_length_angstrom": 1.807, "formation_energy_ev_per_atom": -2.985, "static_dielectric_constant": 6.243, "refractive_index": 1.618, "tauc_gap_ev": 5.841, "bulk_modulus_gpa": 47.473, "shear_modulus_gpa": 26.882, "electronic_dielectric_constant": 2.57, "hse06_gap_between_levels_at_gamma_ev": 5.323, "failures": [], "structure_from_the_learned_potential": {"cubic_cell_side_angstrom": 11.467, "positions_angstrom": {"O": [[9.302, 7.583, 0.239], [0.778, 4.174, 5.594], [8.262, 1.471, 8.015], [4.232, 9.853, 3.14], [2.176, 10.621, 1.684], [4.911, 6.622, 6.946], [10.942, 7.657, 7.863], [10.131, 3.017, 3.3], [0.223, 0.012, 10.923], [7.463, 3.475, 3.477], [0.584, 3.934, 10.371], [5.844, 4.091, 10.817], [3.968, 6.834, 9.464], [0.982, 8.87, 9.755], [10.113, 2.146, 10.569], [3.892, 0.979, 2.591], [8.224, 4.044, 9.647], [7.175, 8.745, 10.729], [11.184, 0.564, 4.941], [6.872, 8.913, 3.253], [3.168, 8.422, 0.061], [9.673, 10.823, 7.531], [5.417, 10.586, 10.399], [8.972, 4.274, 1.294], [7.446, 10.444, 8.824], [10.941, 2.536, 7.472], [7.607, 0.439, 11.201], [9.107, 7.904, 4.37], [5.638, 8.547, 8.577], [8.278, 3.671, 6.006], [6.136, 11.278, 4.041], [6.133, 10.633, 1.465], [4.43, 1.337, 7.59], [0.934, 10.804, 7.619], [3.656, 3.686, 6.785], [11.346, 6.472, 4.807], [2.237, 11.261, 4.246], [6.022, 3.481, 8.185], [10.606, 6.99, 2.395], [8.762, 7.488, 9.092], [2.535, 1.668, 0.466], [5.147, 1.306, 0.287], [1.159, 2.086, 3.442], [2.789, 11.018, 9.854], [0.77, 4.688, 3.073], [9.712, 5.254, 7.704], [8.103, 1.418, 4.76], [5.873, 2.67, 5.661], [10.59, 5.957, 10.042], [9.105, 5.395, 3.742], [6.396, 5.957, 9.048], [0.184, 8.682, 0.734], [2.528, 5.962, 4.724], [4.266, 5.954, 0.456], [7.204, 11.067, 6.443], [9.674, 9.721, 10.227], [1.915, 6.205, 10.801], [8.663, 10.514, 4.293], [9.357, 9.293, 2.156], [9.761, 0.551, 1.735], [1.842, 1.512, 6.132], [1.762, 1.963, 8.908], [0.084, 3.028, 1.118], [1.777, 4.967, 8.344], [4.228, 3.438, 1.362], [3.235, 4.044, 10.438]], "Si": [[6.346, 9.563, 9.582], [6.605, 4.396, 9.42], [10.007, 6.534, 8.582], [5.24, 6.962, 8.443], [5.804, 10.122, 2.937], [3.947, 1.838, 1.221], [3.11, 11.024, 2.9], [8.708, 8.39, 10.432], [8.878, 4.052, 2.9], [7.449, 11.411, 4.923], [10.282, 8.194, 1.394], [4.423, 4.384, 0.061], [0.236, 3.21, 2.712], [10.058, 6.673, 3.889], [1.076, 5.378, 4.55], [8.142, 11.37, 7.739], [3.421, 6.972, 10.97], [7.336, 2.881, 4.999], [8.471, 9.098, 3.501], [6.102, 0.033, 0.1], [4.989, 2.776, 7.082], [1.888, 4.799, 9.92], [1.266, 1.016, 4.681]], "Zn": [[3.658, 5.595, 6.12], [9.883, 0.872, 3.561], [11.022, 0.661, 6.897], [0.327, 7.336, 10.732]], "Zr": [[0.949, 1.89, 10.865], [10.012, 4.066, 11.08], [9.584, 0.276, 11.377], [11.096, 9.525, 8.507], [9.112, 3.312, 7.736], [2.688, 0.394, 8.136], [1.849, 9.97, 11.304], [1.464, 3.334, 7.171]]}}, "structure_relaxed_by_dft": {"cubic_cell_side_angstrom": 11.432, "positions_angstrom": {"O": [[9.289, 7.627, 0.156], [0.828, 4.213, 5.509], [8.239, 1.438, 7.928], [4.258, 9.822, 3.217], [2.218, 10.619, 1.743], [4.888, 6.495, 6.898], [11.196, 7.495, 7.767], [10.107, 2.985, 3.372], [0.127, 0.016, 11.258], [7.419, 3.431, 3.497], [0.681, 3.886, 10.503], [5.911, 4.15, 10.819], [4.03, 6.819, 9.449], [0.853, 8.911, 9.774], [10.097, 2.132, 10.441], [3.937, 0.995, 2.646], [8.222, 4.013, 9.587], [7.145, 8.651, 10.565], [11.16, 0.506, 4.935], [6.891, 8.894, 3.225], [3.145, 8.456, 11.431], [9.59, 10.713, 7.4], [5.305, 10.496, 10.255], [8.962, 4.241, 1.338], [7.4, 10.406, 8.754], [10.903, 2.537, 7.392], [7.47, 0.414, 11.098], [9.116, 7.871, 4.378], [5.637, 8.496, 8.41], [8.171, 3.718, 6.043], [6.22, 11.316, 3.86], [5.994, 10.479, 1.342], [4.358, 1.337, 7.625], [0.862, 10.785, 7.686], [3.611, 3.68, 6.748], [11.396, 6.496, 4.672], [2.278, 11.226, 4.308], [5.952, 3.473, 8.197], [10.429, 6.866, 2.312], [9.061, 7.706, 8.935], [2.467, 1.873, 0.668], [4.995, 1.238, 0.241], [1.165, 2.057, 3.463], [2.477, 11.324, 10.059], [0.765, 4.637, 2.958], [9.719, 5.242, 7.645], [8.109, 1.428, 4.837], [5.818, 2.617, 5.677], [10.591, 5.897, 10.009], [9.082, 5.328, 3.828], [6.465, 5.962, 8.971], [0.225, 8.587, 0.813], [2.603, 5.908, 4.513], [4.298, 5.992, 0.495], [7.085, 11.01, 6.377], [9.616, 9.852, 10.211], [1.96, 6.195, 10.783], [8.672, 10.471, 4.33], [9.367, 9.269, 2.165], [9.424, 0.634, 1.795], [1.815, 1.503, 6.168], [1.716, 2.051, 8.849], [11.387, 2.869, 1.13], [1.738, 4.938, 8.383], [4.367, 3.457, 1.415], [3.329, 4.055, 10.432]], "Si": [[6.293, 9.503, 9.458], [6.62, 4.396, 9.386], [10.148, 6.489, 8.507], [5.254, 6.903, 8.367], [5.811, 10.08, 2.873], [3.944, 1.882, 1.287], [3.156, 11.008, 2.966], [8.724, 8.479, 10.337], [8.848, 4.004, 2.943], [7.434, 11.391, 4.878], [10.23, 8.144, 1.378], [4.496, 4.416, 0.112], [0.211, 3.137, 2.7], [10.023, 6.62, 3.863], [1.123, 5.363, 4.405], [8.079, 11.306, 7.643], [3.453, 6.986, 10.943], [7.287, 2.869, 5.031], [8.483, 9.073, 3.515], [5.97, 11.415, 0.019], [4.934, 2.766, 7.09], [1.938, 4.752, 9.955], [1.27, 0.993, 4.707]], "Zn": [[3.692, 5.54, 5.934], [9.862, 0.838, 3.573], [10.934, 0.651, 6.888], [0.36, 7.285, 10.705]], "Zr": [[1.024, 1.765, 10.841], [10.06, 4.002, 11.112], [9.46, 0.356, 11.379], [10.982, 9.385, 8.399], [9.079, 3.301, 7.723], [2.601, 0.437, 8.168], [1.726, 9.95, 11.387], [1.439, 3.381, 7.129]]}}, "run_times": ["melt and quench on the learned potential PET-MAD-S 1.6 (with VASP's single points, to correct its pressure), 6 runs (99 to 101 atoms): 6,332 to 6,980 s each on 4 vCPUs (AMD EPYC).", "r²SCAN+rVV10 relaxation in VASP, 6 runs (99 to 101 atoms): 484 to 3,423 s each on 16 vCPUs (AMD EPYC).", "r²SCAN response to a field in VASP, 4 runs (99 to 101 atoms): 1,276 to 2,604 s each on 16 vCPUs (AMD EPYC, Intel Xeon).", "r²SCAN+rVV10 force constants in VASP, 4 runs (99 to 101 atoms): 901 to 1,151 s each on 16 vCPUs (AMD EPYC, Intel Xeon).", "r²SCAN+rVV10 elastic constants in VASP, 6 runs (99 to 101 atoms): 1,491 to 2,845 s each on 16 vCPUs (AMD EPYC, Intel Xeon).", "HSE06 levels in VASP, 4 runs (99 to 101 atoms): 169 to 334 s each on 16 vCPUs (AMD EPYC, Intel Xeon).", "r²SCAN optical spectrum in VASP, 4 runs (99 to 101 atoms): 429 to 939 s each on 16 vCPUs (AMD EPYC, Intel Xeon).", "r²SCAN response to a field in VASP (again, by damped steps, as the Born charges had missed their sum rule), 2 runs (99 to 101 atoms): 1,734 to 1,912 s each on 16 vCPUs (Intel Xeon)."]}